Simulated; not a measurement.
{"formula": "Ag2Au5Zn2In", "space_group": "P4/mbm", "property": "orbital make-up of the electronic states", "method": {"name": "r²SCAN, with Löwdin's projections of the states", "program": "our DFT code", "known_error": "In our tests on 61 crystals, our DFT code and VASP agreed within 0.05 eV on a centre and 1 point on a share nine times in ten, but another choice of orbitals often changes a share by 10 to 60% of itself, and typically moves a centre by 0.1 eV, or by 0.3 for an early metal's d and 0.7 for a metal's p."}, "notes": ["Our DFT code projects the states on free atoms' orbitals, made orthogonal by Löwdin's method, and our own script averages over energy, so counts and shares are approximate.", "A shell's centre is the mean energy of the middle 80% of its filled states, over all its element's atoms, and its marks are the means around their 10% and 90% points. Its count includes its share of the bonds, so a formally empty shell has one too.", "In our tests against measurement (in arXiv:1505.05245 and arXiv:2007.11150), r²SCAN put the d states of Zn and Cd 1.6 to 3.2 eV too high.", "Energies are from the Fermi level, and states are counted down to −12 eV, or −17 for Zn 3d, In 5s and In 5p. A shell may have gaps between its marks, so its centre is a mean and needn't be a level. Weight in a distant band can pull a mark far out, and the centre too.", "Densities of states are of both spins, and are converged to about 5%, except beside narrow peaks and in dips. Those at the Fermi level are averaged over about 0.1 eV, so beside a steep edge they take in its tail.", "These states are calculated without spin–orbit coupling, which would split Au 5d and In 5p."], "caution": "Some of these results are doubtful; see the notes after them.", "values": {"filled_shells": {"Ag 4d": {"electrons_per_atom": 9.9, "centre_eV": -4.66, "lower_mark_eV": -6.0, "upper_mark_eV": -3.5}, "Au 5d": {"electrons_per_atom": 9.7, "centre_eV": -4.82, "lower_mark_eV": -6.5, "upper_mark_eV": -3.3}, "Zn 3d": {"electrons_per_atom": 10.0, "centre_eV": -7.88, "lower_mark_eV": -8.2, "upper_mark_eV": -6.7}, "In 5s": {"electrons_per_atom": 1.4, "centre_eV": -6.02, "lower_mark_eV": -9.1, "upper_mark_eV": -1.2}, "In 5p": {"electrons_per_atom": 2.6, "centre_eV": -3.77, "lower_mark_eV": -7.5, "upper_mark_eV": -0.5}}, "states_at_the_fermi_level_per_eV_per_atom": 0.28, "mean_states_per_eV_per_atom_in_ranges_from_the_fermi_level": {"−1.5 to 0 eV": 0.28, "−0.3 to 0 eV": 0.29, "0 to 0.3 eV": 0.25, "0 to 1.5 eV": 0.27}, "shares_at_the_fermi_level_percent": {"In 5p": 16, "Au 5d": 13, "In 5s": 4, "Ag 4d": 3, "the rest": 64}, "states_at_the_fermi_level_per_eV_per_atom_of_its_element": {"Ag 4d": 0.036, "Au 5d": 0.072, "Zn 3d": 0.006, "In 5s": 0.11, "In 5p": 0.45}}, "structure": {"cell": {"a": 9.481, "c": 3.978}, "sites": [["Ag", "4g", 0.1659, 0.6659, 0], ["Au", "2c", 0, 0.5, 0.5], ["Au", "8j", 0.0994, 0.1906, 0.5], ["Zn", "4g", 0.3737, 0.8737, 0], ["In", "2a", 0, 0, 0]], "relaxed_in": "r²SCAN", "starting_structure": "a calculated one from the Alexandria database"}, "ground_state": {"method": "r²SCAN", "program": "our DFT code", "energy_above_hull_meV_per_atom": 68, "magnetic_order": "none"}, "notes_on_the_results": {"notes": ["Within 1.5 eV of the Fermi level the density of states, per eV and atom and averaged over about 0.1 eV, is highest (0.34) at −1.30 eV. Within 1.5 eV of the Fermi level it is lowest (0.24) at +0.30 eV.", "The rest of the states lies in shells that aren't named, such as most elements' outer s, or in no orbital, as between the atoms. At the Fermi level it is so large that the named shells are a poor description. Most metals' empty p shells aren't projected on, so their neighbours' counts and shares take in part of that weight."]}, "run_times": {"this_property": ["Our DFT code, r²SCAN single point with density of states (20 atoms, 144 k-points, 833-point k-mesh for the density of states): 79 s on 16 vCPUs (Intel Xeon)."]}}